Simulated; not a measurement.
{"formula": "CH2ClI", "space_group": "Pna2_1", "property": "band gap", "method": {"name": "HSE06, without phonons or spin–orbit coupling, but for the values that name the coupling", "program": "dft", "known_error": "In our tests on crystals of molecules or rare-gas atoms, HSE06's gap was 2 to 4.6 eV narrower than our G₀W₀'s and 3.8 narrower than one measured band gap, though 0.3 above one edge of absorption."}, "notes": ["HSE06's band edges were sought on its k-mesh, at points where the ground state's bands lie at or near their edges, and where its own levels pointed to a narrower gap. So a place that symmetry doesn't fix is usually taken from those bands, and is only rough.", "The change that spin–orbit coupling makes to the gap is from HSE06 made self-consistent with it.", "Coordinates of k are in the reciprocal axes of the conventional cell."], "structure": {"cell": {"a": 7.642, "b": 4.859, "c": 20.808}, "sites": [["C", "4a", 0.0592, -0.0008, 0], ["C", "4a", 0.2282, 0.0105, 0.1918], ["H", "4a", 0.0499, 0.1948, 0.0249], ["H", "4a", 0.1019, 0.0654, 0.2118], ["H", "4a", 0.1898, 0.9575, 0.9821], ["H", "4a", 0.2254, 0.8181, 0.1655], ["I", "4a", 0.1097, 0.9784, 0.4172], ["I", "4a", 0.0999, 0.4482, 0.7726], ["Cl", "4a", -0.0009, 0.7319, 0.0535], ["Cl", "4a", 0.2028, 0.7766, 0.6398]], "relaxed_in": "r²SCAN+rVV10", "starting_structure": "a measured one from the Crystallography Open Database"}, "values": {"band_gap_eV": 4.7, "gap_type": "direct", "valence_top_at": "near k = (0.43, 0, 0)", "conduction_bottom_at": "near k = (0.43, 0, 0)", "least_direct_gap_eV": 4.7, "band_gap_with_spin_orbit_eV": 4.41, "gap_type_with_spin_orbit": "indirect", "least_direct_gap_with_spin_orbit_eV": 4.5}, "ground_state": {"method": "r²SCAN+rVV10", "program": "dft", "energy_above_hull_meV_per_atom": 185, "band_gap_eV": 3.83, "band_gap_with_spin_orbit_eV": 3.56, "magnetic_order": "none"}, "notes_on_the_results": {"notes": ["The remaining notes are on the crystal's structure and ground state.", "Its volume ends 7% smaller than in the measured structure from which it began. The calculation leaves out thermal and zero-point expansion."]}, "run_times": {"this_property": ["HSE06 single point with band energies, 2 runs (40 atoms, 8 k-points): 1.8 min (bands at 4 k-points) and 1.8 min (bands at 9 k-points) on 32 vCPUs (Intel Xeon).", "HSE06+SOC single point with band energies (40 atoms, 8 k-points, bands at 4 k-points): 9.4 min on 32 vCPUs (Intel Xeon).", "Together these used 6.9 vCPU-hours."]}}